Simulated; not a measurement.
{"subject": "A step of wet etching: the Si–H bond of SiH(SiH₃)₂–H, attacked in water by two HF, with 3 further water molecules", "context": "The cluster is a free molecule that stands for one site of silicon, with no lattice to hold it. The etchant is met in concentrated HF. Clusters and etchants are crossed systematically, so this needn't be a workable etch, and one step's rate isn't a film's etch rate.", "cluster_smiles": "[SiH3][SiH:1]([SiH3])[H:2]", "etchant_smiles": "[FH:3].F", "numbered_atoms": "1 is the centre, 2 leaves it, and 3 or an atom like it attacks. Protons on N, O, S and halogens are free to move, so the names are of the starting forms.", "total_charge": 0, "method": {"search": "A learned potential (OrbMol-v2), with a correction for the solvent that we fitted to DFT, searched at random for the complexes, intermediates and saddles, with protons passing directly or by way of the other molecules. It kept only paths on which the named etchant breaks the named bond, though a water may bind the centre too, and which leave the cluster's other bonds whole. So an attack by another of the molecules, on another bond or on a capping group may be faster. Most of that search ran on a quicker network that we taught to copy the potential, which then refined the lowest. All structures are closed shells, so no path by way of radicals, or of the solid's own electrons and holes, was searched.", "structures_and_vibrations": "B3LYP-D4 in PySCF, in a C-PCM continuum of water with SMD's radii (but at least 2 Å for metals), then converged the lowest candidates, followed each saddle downhill to both its ends by relaxations in short steps, and gave the vibrations, by differences of its forces. Its basis is def2-SVP on H to F, and def2-TZVP on heavier atoms without the main groups' f functions, with diffuse functions on N, chalcogens and halogens. Every structure, vibration and energy here is from DFT or beyond. ", "energies": "Final energies are single points by PySCF, in the def2-TZVPD basis with density fitting, in SMD's continuum of water at 25 °C, with SMD18's radii for Br and I and at least 2 Å for each metal. Elements past Kr have def2's scalar-relativistic core potentials, and there is no other relativity, no spin–orbit coupling and no counterpoise correction. The second continuum is C-PCM, with 1.2 times the van der Waals radii (1.32 Å for H, and at least 2.4 Å for metals) and no surface tensions. The values in a vacuum are on the same structures. There most ions with two or more negative charges don't bind their last electrons, which only the basis holds in. CCSD(T) is a composite estimate of its basis limit in a vacuum, with ωB97M-V's solvation energy added: Hartree–Fock in quadruple zeta, MP2's correlation extrapolated from triple and quadruple zeta (both by PySCF), and Psi4's DLPNO-CCSD(T) less its local MP2 in triple zeta, with its normal cut-offs, but for a tight one on pairs and looser ones on triples. The bases are jun-cc-pV(n+d)Z for H, B to F and Al to Cl, cc-pwCVnZ for the d block, and aug-cc-pwCVnZ less its highest diffuse shell for the heavier p block, with core potentials from Cu on. The d block's outer cores and the heavier p block's d shells are correlated, and other cores are frozen. On 14 small reactions of ours, the local approximation was 0.014 eV (0.6% of their mean size) from canonical CCSD(T) on average, and at most 0.04 eV (3%), and bound every complex a little too weakly.", "charges_and_bond_orders": "Charges, Wiberg's bond orders (both in intrinsic atomic orbitals) and frontier levels are ωB97M-V's in SMD. Atoms are numbered by their lines in that point's own structure, and angles are in degrees.", "free_energies": "A free energy adds to each method's energy the zero-point and thermal terms of a rigid rotor and harmonic oscillator, with Grimme's free-rotor entropy for soft modes, at 1 mol/L. Each state is the lowest arrangement that was found for it, with no symmetry number or entropy of conformers, so values are for one bond. Changes of conformer and of hydrogen bonds, the moves of protons away from an intermediate's centre or within the reactants' and products' complexes, and a metal's uptake of water are all taken to be fast.", "barriers_and_rates": "The barrier is the largest rise in free energy along the path, from the separate reactants, their complex, or any intermediate that is reached before that rise's top. B3LYP-D4, with estimated thermal terms, judges which minima off the path are so reached. But where such a minimum seemed deep enough to raise the barrier, and its way in lay within about 30 kJ/mol of that top, ωB97M-V at 25 °C settles it for all methods. Every method's barrier is along the path that is lowest by ωB97M-V, which needn't be its own lowest. Rates are Eyring's, with no tunnelling or recrossing. The continuum is that of pure water at 25 °C at every temperature, which is a rough stand-in for a hot or concentrated bath, and its own entropy is counted in the energy. Bringing molecules together costs a gas's entropy here, so a barrier from the separate reactants probably grows too fast with temperature, by roughly 15 kJ/mol in 100 K, and these rates give no reliable activation energy."}, "known_errors": "These calculations missed their check against measurements, in every method. On 31 measured rates of molecules in water, ωB97M-V's barriers are 13 kJ/mol (17%) off on average, which is over a hundredfold in rate. It orders 49 of 53 clearly different pairs of molecules' rates rightly, but its differences are about as far off as the measured ones are large. Against 19 etch rates of Si, Ge and their compounds, each taken as one site's barrier, it's 27 kJ/mol (30%) off, and orders only 16 of 21 clear pairs rightly, so it doesn't predict selectivities. Its 22 activation energies are 30 kJ/mol (51%) too low on average. No molecule tested an oxidation, fluoride's attack on Si, or any bond of Si or Ge but Si–O, and nothing tested HfO₂, ZrO₂, a low-k film or any III–V compound but AlN. For Si–Si and Si–H bonds, ωB97M-V's barriers are 4 kJ/mol (5%) off on average against five etch rates of silicon, in baths with no oxidant. In our own tests, three new searches in place of the one, with an earlier and less thorough way of following them up, moved 102 barriers by 4 kJ/mol (6%) on average, 13 of them by over 10, and by at most 26. Converging and vibrating the structures again in a triple-zeta basis on every atom moved 21 smaller cases' barriers by 1.2 kJ/mol (1.4%) on average, and by at most 4. The forces leave out the grid's response. Adding it, on a finer grid, moved 34 structures' free energies by 0.3 kJ/mol on average (0.4% of a typical barrier), and by at most 3.", "separate_reactants": {"about": "The zero of every level is the cluster alone at 1 mol/L, and the etchant together with its waters at 1 mol/L, each in the continuum. That leaves out the coming together of HF and HF from a dilute bath, whose free energy is +4 kJ/mol by ωB97M-V at 1 mol/L, from three waters round each.", "cluster": {"centre": "Si2", "centre's_charge": 0.2, "centre's_neighbours": [{"atoms": "Si2–H7", "group": "H, which leaves", "length_ang": 1.489, "bond_order": 0.96, "charge": -0.11}, {"atoms": "Si2–Si1", "group": "SiH₃", "length_ang": 2.347, "bond_order": 1.01, "charge": 0.4, "angle_from_the_leaving_atom": 110}, {"atoms": "Si2–Si3", "group": "SiH₃", "length_ang": 2.348, "bond_order": 1.01, "charge": 0.4, "angle_from_the_leaving_atom": 110}, {"atoms": "Si2–H8", "group": "H", "length_ang": 1.489, "bond_order": 0.96, "charge": -0.11, "angle_from_the_leaving_atom": 108}], "highest_filled_eV": -9.796, "lowest_empty_eV": 1.121}, "etchant_with_its_waters": {"molecules": "2 HF + 3 H₂O", "highest_filled_eV": -11.835}}, "mechanism": "associative: the centre takes a new group, and the bond breaks afterwards", "lowest_path_found": [{"point": "the reactants' complex", "molecules": "Si₃H₈ + 2 HF + 3 H₂O", "free_energy_at_25_C_kJ_per_mol": {"ωB97M-V": 31.5, "PBE0-D3(BJ)": 31.0, "r²SCAN-D4": 30.7, "LC-ωPBE-D3(BJ)": 30.7, "CCSD(T)": 34.7, "ωB97M-V in C-PCM": 39.0}, "energy_without_thermal_terms_by_ωB97M-V_kJ_per_mol": -20.2, "centre": "Si2", "centre's_charge": 0.19, "centre's_neighbours": [{"atoms": "Si2–H4", "group": "H, which leaves", "length_ang": 1.49, "bond_order": 0.96, "charge": -0.11}, {"atoms": "Si2–Si1", "group": "SiH₃", "length_ang": 2.347, "bond_order": 1.01, "charge": 0.4, "angle_from_the_leaving_atom": 109}, {"atoms": "Si2–Si3", "group": "SiH₃", "length_ang": 2.348, "bond_order": 1.01, "charge": 0.4, "angle_from_the_leaving_atom": 109}, {"atoms": "Si2–H13", "group": "H", "length_ang": 1.484, "bond_order": 0.96, "charge": -0.11, "angle_from_the_leaving_atom": 108}]}, {"point": "saddle 1", "what": "Between the two ends of its descents, Si2–F6 forms, H17 moves from O7 to O8, H22 moves from F5 to O7, H23 moves from F6 to O9 and H24 moves from O9 to F5.", "unstable_mode_per_cm": "305i", "that_mode_mostly_changes": ["O7–H17", "O8–H17"], "free_energy_at_25_C_kJ_per_mol": {"ωB97M-V": 92.5, "PBE0-D3(BJ)": 90.9, "r²SCAN-D4": 83.3, "LC-ωPBE-D3(BJ)": 94.6, "CCSD(T)": 108.6, "ωB97M-V in C-PCM": 106.7}, "energy_without_thermal_terms_by_ωB97M-V_kJ_per_mol": 40.7, "centre": "Si2", "centre's_charge": 0.43, "centre's_neighbours": [{"atoms": "Si2–H4", "group": "H, which leaves", "length_ang": 1.612, "bond_order": 0.66, "charge": -0.29}, {"atoms": "Si2–Si1", "group": "SiH₃", "length_ang": 2.345, "bond_order": 0.98, "charge": 0.35, "angle_from_the_leaving_atom": 88}, {"atoms": "Si2–Si3", "group": "SiH₃", "length_ang": 2.341, "bond_order": 0.97, "charge": 0.38, "angle_from_the_leaving_atom": 87}, {"atoms": "Si2–F6", "group": "F", "length_ang": 1.881, "bond_order": 0.29, "charge": -0.66, "hydrogen_bonds_accepted": 1, "angle_from_the_leaving_atom": 179}, {"atoms": "Si2–H13", "group": "H", "length_ang": 1.489, "bond_order": 0.92, "charge": -0.16, "angle_from_the_leaving_atom": 91}], "other_changing_bonds": [{"atoms": "F5–H22", "length_ang": 1.638, "bond_order": 0.11}, {"atoms": "F5–H24", "length_ang": 1.05, "bond_order": 0.5}, {"atoms": "O7–H17", "length_ang": 1.251, "bond_order": 0.38}, {"atoms": "O8–H17", "length_ang": 1.17, "bond_order": 0.46}, {"atoms": "O9–H24", "length_ang": 1.337, "bond_order": 0.31}]}, {"point": "intermediate 1", "what": "an adduct", "molecules": "Si₃H₈F⁻ + HF + H₃O⁺ + 2 H₂O", "free_energy_at_25_C_kJ_per_mol": {"ωB97M-V": 92.0, "PBE0-D3(BJ)": 90.7, "r²SCAN-D4": 83.3, "LC-ωPBE-D3(BJ)": 94.7, "CCSD(T)": 106.9, "ωB97M-V in C-PCM": 105.9}, "energy_without_thermal_terms_by_ωB97M-V_kJ_per_mol": 38.8, "centre": "Si2", "centre's_charge": 0.46, "centre's_neighbours": [{"atoms": "Si2–H4", "group": "H, which leaves", "length_ang": 1.625, "bond_order": 0.62, "charge": -0.29}, {"atoms": "Si2–Si1", "group": "SiH₃", "length_ang": 2.342, "bond_order": 0.97, "charge": 0.38, "angle_from_the_leaving_atom": 86}, {"atoms": "Si2–Si3", "group": "SiH₃", "length_ang": 2.345, "bond_order": 0.97, "charge": 0.36, "angle_from_the_leaving_atom": 87}, {"atoms": "Si2–F6", "group": "F", "length_ang": 1.855, "bond_order": 0.31, "charge": -0.66, "hydrogen_bonds_accepted": 1, "angle_from_the_leaving_atom": 179}, {"atoms": "Si2–H13", "group": "H", "length_ang": 1.489, "bond_order": 0.91, "charge": -0.16, "angle_from_the_leaving_atom": 90}]}, {"point": "saddle 2", "what": "Between the two ends of its descents, Si2–H4 breaks and H22 moves from O8 to H4.", "unstable_mode_per_cm": "864i", "that_mode_mostly_changes": ["H4–H22", "O8–H22"], "free_energy_at_25_C_kJ_per_mol": {"ωB97M-V": 91.0, "PBE0-D3(BJ)": 87.9, "r²SCAN-D4": 77.9, "LC-ωPBE-D3(BJ)": 94.0, "CCSD(T)": 103.9, "ωB97M-V in C-PCM": 100.7}, "energy_without_thermal_terms_by_ωB97M-V_kJ_per_mol": 44.3, "note": "By ωB97M-V, with the thermal terms, it lies under a neighbouring minimum, and so is no barrier from that side.", "centre": "Si2", "centre's_charge": 0.53, "centre's_neighbours": [{"atoms": "Si2–H4", "group": "H, which leaves", "length_ang": 1.748, "bond_order": 0.42, "charge": -0.28}, {"atoms": "Si2–Si1", "group": "SiH₃", "length_ang": 2.34, "bond_order": 0.97, "charge": 0.38, "angle_from_the_leaving_atom": 81}, {"atoms": "Si2–Si3", "group": "SiH₃", "length_ang": 2.343, "bond_order": 0.97, "charge": 0.36, "angle_from_the_leaving_atom": 83}, {"atoms": "Si2–F6", "group": "F", "length_ang": 1.779, "bond_order": 0.38, "charge": -0.64, "hydrogen_bonds_accepted": 1, "angle_from_the_leaving_atom": 179}, {"atoms": "Si2–H13", "group": "H", "length_ang": 1.484, "bond_order": 0.92, "charge": -0.15, "angle_from_the_leaving_atom": 87}], "other_changing_bonds": [{"atoms": "H4–H22", "length_ang": 1.081, "bond_order": 0.31}, {"atoms": "O8–H22", "length_ang": 1.156, "bond_order": 0.49}]}, {"point": "the products' complex", "molecules": "Si₃H₇F + HF + H₂ + 3 H₂O", "free_energy_at_25_C_kJ_per_mol": {"ωB97M-V": -27.5, "PBE0-D3(BJ)": -9.1, "r²SCAN-D4": -20.3, "LC-ωPBE-D3(BJ)": -19.0, "CCSD(T)": -23.6, "ωB97M-V in C-PCM": -27.5}, "energy_without_thermal_terms_by_ωB97M-V_kJ_per_mol": -65.2, "centre": "Si2", "centre's_charge": 0.72, "centre's_neighbours": [{"atoms": "Si2–H4", "group": "H₂, which leaves", "length_ang": 3.484, "bond_order": 0, "charge": 0.01}, {"atoms": "Si2–Si1", "group": "SiH₃", "length_ang": 2.351, "bond_order": 0.97, "charge": 0.37}, {"atoms": "Si2–Si3", "group": "SiH₃", "length_ang": 2.35, "bond_order": 0.97, "charge": 0.37}, {"atoms": "Si2–F6", "group": "F", "length_ang": 1.666, "bond_order": 0.56, "charge": -0.62, "hydrogen_bonds_accepted": 0}, {"atoms": "Si2–H13", "group": "H", "length_ang": 1.482, "bond_order": 0.92, "charge": -0.14}]}], "barrier": {"at_25_C_kJ_per_mol": {"ωB97M-V": 92.5, "PBE0-D3(BJ)": 90.9, "r²SCAN-D4": 83.3, "LC-ωPBE-D3(BJ)": 94.7, "CCSD(T)": 108.6, "ωB97M-V in C-PCM": 106.7}, "range_over_the_methods_kJ_per_mol": 25.3, "that_range_as_percent_of_ωB97M-V's_barrier": 27, "by_ωB97M-V_it_runs": "from the separate reactants to saddle 1", "its_parts_by_ωB97M-V_kJ_per_mol": {"energy_in_a_vacuum": 93.0, "the_continuum": -52.3, "zero_point_energy": -0.6, "thermal_enthalpy": -0.6, "minus_T_times_entropy": 53.1}, "the_same_rise_by_the_structures'_B3LYP-D4_kJ_per_mol": 108.3}, "rates": [{"celsius": 25, "barrier_by_ωB97M-V_kJ_per_mol": 92.5, "log10_of_the_rate_per_second_with_1_mol_per_L_of_etchant_with_its_parts_together": {"ωB97M-V": -3.4, "PBE0-D3(BJ)": -3.1, "r²SCAN-D4": -1.8, "LC-ωPBE-D3(BJ)": -3.8, "CCSD(T)": -6.2, "ωB97M-V in C-PCM": -5.9}}, {"celsius": 80, "barrier_by_ωB97M-V_kJ_per_mol": 102.9, "log10_of_the_rate_per_second_with_1_mol_per_L_of_etchant_with_its_parts_together": {"ωB97M-V": -2.4, "PBE0-D3(BJ)": -2.1, "r²SCAN-D4": -1.0, "LC-ωPBE-D3(BJ)": -2.7, "CCSD(T)": -4.7, "ωB97M-V in C-PCM": -4.4}}], "net_reaction": {"about": "That bond's reaction with the neutral reagent, between separate molecules in the continuum with no explicit water, each at 1 mol/L but for water, which is pure. Against eight measured equilibria, ωB97M-V's net reactions are 28 kJ/mol (109%) too favourable for the four in which HF replaces a borate's OH, and 6 (47%) off on average for the rest. Against the NBS tables (Wagman et al., J. Phys. Chem. Ref. Data 11, Suppl. 2, 1982), ωB97M-V in SMD hydrates a lone HF 14 kJ/mol (43%) too weakly, and a water 4 kJ/mol (16%) too strongly, which by itself makes the side with HF too high.", "smiles": "F + [SiH3][SiH2][SiH3] >> F[SiH]([SiH3])[SiH3] + [H][H]", "free_energy_at_25_C_kJ_per_mol": {"ωB97M-V": -73.3, "PBE0-D3(BJ)": -63.7, "r²SCAN-D4": -78.0, "LC-ωPBE-D3(BJ)": -67.9, "CCSD(T)": -70.8, "ωB97M-V in C-PCM": -77.9}, "energy_without_thermal_terms_by_ωB97M-V_kJ_per_mol": -69.1}, "starts_in_the_search": 9561, "series": ["Si–H, with H or SiH₃ on the centre, in which what changes is the number of SiH₃ groups on the centre", "MH–H with two M′H₃ groups, in which what changes is the elements M and M′", "SiH(SiH₃)₂–H with each etchant"], "structures_ang": {"the separate cluster": ["Si 0.111 -1.782 0.814", "Si -0.860 0.305 0.353", "Si 0.521 1.559 -1.073", "H 0.327 -2.533 -0.451", "H 1.427 -1.596 1.481", "H -0.759 -2.597 1.703", "H -2.189 0.105 -0.289", "H -1.071 1.049 1.626", "H -0.070 2.893 -1.359", "H 0.709 0.839 -2.360", "H 1.854 1.757 -0.445"], "the reactants' complex": ["Si -0.453 2.944 -0.156", "Si 0.714 1.201 -1.210", "Si -0.696 0.068 -2.708", "H 1.871 1.762 -1.962", "F 2.250 -1.374 2.128", "F -0.903 -2.493 -0.189", "O 0.106 0.274 2.644", "O 1.746 -2.611 0.110", "O -1.834 -0.734 1.135", "H -1.670 2.408 0.510", "H -0.878 3.954 -1.161", "H 0.387 3.623 0.867", "H 1.244 0.263 -0.189", "H -1.998 -0.248 -2.067", "H -0.078 -1.195 -3.190", "H -0.960 0.938 -3.885", "H 0.897 -0.291 2.506", "H 2.149 -2.173 -0.658", "H -0.097 0.197 3.589", "H -2.187 -0.018 0.583", "H 0.771 -2.572 -0.045", "H 2.046 -1.887 1.269", "H -1.309 -1.714 0.372", "H -1.119 -0.323 1.705"], "saddle 1": ["Si -1.152 -1.292 1.245", "Si 0.775 -0.826 -0.008", "Si 2.611 -2.263 0.207", "H 1.348 -0.043 1.279", "F -2.475 1.261 -1.050", "F 0.114 -1.712 -1.530", "O -0.785 3.007 -0.042", "O 0.537 2.201 1.819", "O -1.889 -0.470 -2.585", "H -1.734 -0.047 1.821", "H -2.249 -1.996 0.521", "H -0.772 -2.151 2.405", "H 0.870 0.406 -0.840", "H 3.887 -1.510 0.025", "H 2.654 -3.420 -0.731", "H 2.640 -2.817 1.591", "H -0.090 2.583 0.907", "H 1.305 2.785 1.951", "H -0.199 3.277 -0.769", "H -1.614 -0.098 -3.439", "H 0.905 1.284 1.605", "H -1.385 2.306 -0.416", "H -1.100 -0.976 -2.234", "H -2.202 0.511 -1.732"], "intermediate 1": ["Si 2.010 -1.318 2.513", "Si 0.794 -0.383 0.744", "Si 0.370 -1.687 -1.158", "H -0.503 -1.093 1.416", "F -0.651 1.568 -2.448", "F 2.273 0.450 -0.005", "O -2.667 1.495 -0.693", "O -2.707 -0.316 0.971", "O 1.618 2.117 -1.890", "H 1.781 -2.792 2.544", "H 3.485 -1.102 2.480", "H 1.522 -0.784 3.818", "H 0.156 0.954 0.894", "H 0.545 -3.127 -0.803", "H -1.044 -1.536 -1.607", "H 1.240 -1.420 -2.338", "H -2.662 2.354 -0.240", "H 1.682 3.023 -1.545", "H -1.882 1.502 -1.294", "H -2.667 0.477 0.222", "H -3.190 -1.074 0.593", "H -1.751 -0.643 1.170", "H 1.925 1.519 -1.153", "H 0.322 1.815 -2.192"], "saddle 2": ["Si 2.475 -1.876 1.424", "Si 0.986 -0.406 0.377", "Si -0.318 1.004 1.719", "H -0.153 -1.621 0.907", "F -1.280 2.295 -1.581", "F 2.170 0.810 -0.156", "O -2.584 -0.098 -1.776", "O -2.131 -1.965 -0.080", "O 1.101 2.713 -1.681", "H 2.450 -3.206 0.751", "H 3.892 -1.413 1.444", "H 2.049 -2.085 2.835", "H 0.543 -0.697 -1.010", "H -1.752 0.944 1.324", "H -0.233 0.534 3.131", "H 0.100 2.433 1.697", "H -2.049 0.721 -1.673", "H 1.309 3.586 -1.312", "H -2.416 -0.399 -2.682", "H -2.293 -1.217 -0.771", "H -2.063 -2.802 -0.574", "H -1.100 -1.784 0.412", "H 1.575 2.059 -1.111", "H -0.276 2.470 -1.612"], "the products' complex": ["Si 1.339 -1.291 1.643", "Si 1.450 0.086 -0.259", "Si 0.736 -0.894 -2.273", "H 3.265 -2.828 -0.857", "F -2.251 3.284 1.006", "F 3.070 0.403 -0.477", "O -2.318 1.747 -1.324", "O -1.191 -0.228 0.136", "O -1.688 1.313 2.294", "H 2.705 -1.709 2.061", "H 0.708 -0.571 2.781", "H 0.543 -2.512 1.357", "H 0.886 1.438 -0.035", "H -0.244 -0.018 -2.969", "H 1.892 -1.109 -3.185", "H 0.095 -2.208 -2.015", "H -2.306 2.430 -0.622", "H -0.869 1.415 2.805", "H -1.693 2.063 -1.996", "H -1.644 0.413 -0.476", "H -1.653 -1.074 0.033", "H 2.649 -3.272 -0.802", "H -1.484 0.639 1.591", "H -1.997 2.482 1.583"]}, "run_times": ["search by a learned potential (OrbMol-v2) plus a model of solvation (24 atoms): 518 s on 32 vCPUs (Intel Xeon).", "convergence of saddles, with the descents to their ends, by B3LYP-D4 in C-PCM water, in PySCF, 3 runs (24 atoms): 596 to 939 s each on 8 vCPUs (AMD EPYC, Intel Xeon).", "relaxation of the lowest candidates by B3LYP-D4 in C-PCM water, in PySCF, 4 runs (24 atoms): 29 to 454 s each on 8 vCPUs (AMD EPYC, Intel Xeon).", "vibrations by B3LYP-D4 in C-PCM water, in PySCF, 5 runs (24 atoms): 420 to 975 s each on 16 vCPUs (AMD EPYC, Intel Xeon).", "search by a learned potential (OrbMol-v2) plus a model of solvation, 3 runs (11 to 13 atoms): 21 to 159 s each on 16 vCPUs (AMD EPYC).", "relaxation of the lowest candidates by B3LYP-D4 in C-PCM water, in PySCF, 5 runs (2 to 13 atoms): 12 to 132 s each on 4 vCPUs (AMD EPYC).", "vibrations by B3LYP-D4 in C-PCM water, in PySCF, 5 runs (2 to 13 atoms): 4 to 182 s each on 4 vCPUs (AMD EPYC).", "search by a learned potential (OrbMol-v2) plus a model of solvation, 2 runs (2 atoms): 11 to 13 s each on 4 vCPUs (AMD EPYC).", "def2-TZVPD single points in PySCF, in four functionals in SMD water, and in ωB97M-V also in C-PCM and a vacuum, 10 runs (2 to 24 atoms): 5 to 655 s each on 4 vCPUs (AMD EPYC)."]}